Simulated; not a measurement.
{"formula": "Rb4NaCr3Br12", "space_group": "Im-3m", "property": "band gap", "method": {"name": "HSE06, without phonons or spin–orbit coupling", "program": "dft", "known_error": "In our tests HSE06 and r²SCAN disagreed on which magnets are half-metals, as on Co₂MnSi and Co₂FeSi, and we have no test of one spin's gap against measurement."}, "notes": ["HSE06 exaggerates a metal's splitting of the spins, and can make a half-metal of one that really has no such gap, or no moments.", "The calculation keeps the crystal's symmetry, so it could miss a gap that needs orbitals or charges to order, or atoms to pair.", "The remaining notes are on the crystal's structure and ground state.", "r²SCAN+U+rVV10 can choose the wrong magnetic order, or give one to a crystal that really has none."], "caution": "The crystal's structure or ground state is in some doubt; see the notes after the results.", "structure": {"cell": {"a": 10.572}, "sites": [["Rb", "8c", 0.25, 0.25, 0.25], ["Na", "2a", 0, 0, 0], ["Cr", "6b", 0, 0.5, 0.5], ["Br", "12d", 0.25, 0, 0.5], ["Br", "12e", 0.2644, 0, 0]], "relaxed_in": "r²SCAN+U+rVV10 (U = 1 eV on Cr)", "starting_structure": "a calculated one from the Alexandria database"}, "values": {"band_gap_eV": 0.0, "gap_of_one_spin_eV": 4.87, "sizes_of_the_largest_moments_within_atomic_spheres_μB": {"Cr": 3.37}}, "ground_state": {"method": "r²SCAN+U+rVV10", "program": "dft", "energy_above_hull_meV_per_atom": 10, "band_gap_eV": 0.0, "magnetic_order": "ferromagnetic"}, "notes_on_the_results": {"notes": ["It is a half-metal in HSE06: the minority spin has a gap of 4.87 eV, with the Fermi level about 1.7 eV above the gap's lower edge.", "In r²SCAN+U+rVV10 it is a half-metal too.", "The remaining notes are on the crystal's structure and ground state.", "The Cr ions lie on a symmetry axis and, by a rough count from the net moment, may have their d level partly filled, and no run started from a Jahn–Teller distortion that alternates from ion to ion. So r²SCAN+U+rVV10 could have missed a gap that needs such a distortion, or an order of the orbitals or charges.", "The crystal comes out as a metal with its U, which suits insulators: a U favours moments, and an order of charges or orbitals that would open a gap can be missed."]}, "run_times": {"this_property": ["HSE06 single point with band energies (20 atoms, 3×3×3 k-mesh, bands at 6 k-points, spin-polarised): 56 s on 16 vCPUs (Intel Xeon).", "HSE06 single point with band energies (20 atoms, 3×3×3 k-mesh, bands at 6 k-points, spin-polarised): 61 s on 32 vCPUs (Intel Xeon).", "PBEsol+U single point, 2 runs (20 atoms, 2×2×2 k-mesh, spin-polarised): 7 to 8 s each on 4 vCPUs (Intel Xeon).", "PBEsol+U search for the lowest filling of the orbitals (20 atoms, 2×2×2 k-mesh, spin-polarised, light settings): 49 s on 4 vCPUs (Intel Xeon).", "Together these used 52 vCPU-minutes."]}}